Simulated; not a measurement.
{"formula": "VCu5Al2", "space_group": "P4/mmm", "property": "plasma frequency and Fermi velocity", "method": {"name": "r²SCAN", "program": "The DFT code and BoltzTraP2 26.3.1", "known_error": "In our tests on 28 metals, its plasma frequencies missed the measured ones by 13% in the median and were mostly too high, most of all in the magnets Fe and FeSn, at 1.7 and 2.6 times the measured."}, "notes": ["BoltzTraP2 interpolated the bands from 657 irreducible k-points. The sums over the Fermi surface are at 300 K, without spin–orbit coupling. The plasma frequency is Drude's, unscreened. All electrons are taken to have one mean free path λ, which isn't calculated. Correlations that make electrons heavier are left out.", "These are the figures of the magnetic order that is given, and can change much with that order.", "The remaining notes are on the crystal's structure and ground state.", "r²SCAN can give a metal moments that are too large, or that the real one lacks, and can choose the wrong order."], "values": {"plasma_frequency_eV": 3.63, "rms_fermi_velocity_1e5_m_per_s": 5.6, "resistivity_times_mean_free_path_1e-16_ohm_m2": 22.2, "lowest_plasma_frequency_eV": 2.94, "highest_plasma_frequency_eV": 3.93, "resistivity_times_mean_free_path_along_best_axis_1e-16_ohm_m2": 19.0, "resistivity_times_mean_free_path_along_worst_axis_1e-16_ohm_m2": 33.5}, "structure": {"cell": {"a": 4.12, "c": 5.946}, "sites": [["V", "1a", 0, 0, 0], ["Cu", "1d", 0.5, 0.5, 0.5], ["Cu", "4i", 0, 0.5, 0.257], ["Al", "1b", 0, 0, 0.5], ["Al", "1c", 0.5, 0.5, 0]], "relaxed_in": "r²SCAN", "starting_structure": "a calculated one from the Open Quantum Materials Database"}, "ground_state": {"method": "r²SCAN", "program": "dft", "energy_above_hull_meV_per_atom": 65, "magnetic_order": "antiferromagnetic"}, "notes_on_the_results": {"notes": ["The plasma frequency is 3.93 eV in the ab plane and 2.94 along c, with a root mean square of 3.63. On their own k-mesh, these sums have 0.20 states per eV and atom at the Fermi level.", "The resistivity times λ is 19.0 × 10⁻¹⁶ Ω m² in the ab plane and 33.5 along c, with a harmonic mean of 22.2."]}, "run_times": {"this_property": ["r²SCAN single point with band energies, 8 runs (16 atoms, 432 k-points, spin-polarised): from 11 s (bands at 46 k-points) to 81 s (bands at 320 k-points) on 16 vCPUs, summing to 6.5 min.", "BoltzTraP2, band interpolation and Boltzmann transport, 4 runs (16 atoms): from 5 s (10 bands, 46 irreducible k-points) to 10 s (14 bands, 657 irreducible k-points) on 4 vCPUs (AMD EPYC), summing to 30 s.", "Together these used 1.8 vCPU-hours."]}}